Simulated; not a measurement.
{"formula": "Nb5Ge2As", "space_group": "I4/mcm", "property": "electric field gradients and quadrupole couplings", "method": {"name": "r²SCAN", "program": "dft", "known_error": "In our tests on 74 crystals, 83 quadrupole couplings of various elements lay typically 10% from the measured ones, and within 25% four times in five, though small ones can be far off."}, "notes": ["The gradients are for atoms at rest. Vzz is the tensor's principal value of largest size. A coupling is the size of eQVzz/h, for the isotope's tabulated quadrupole moment Q (Stone, IAEA, INDC(NDS)-0833, 2021). A site's number counts its element's sites in the structure's order."], "caution": "Some of these results are doubtful; see the notes after them.", "structure": {"cell": {"a": 6.671, "c": 12.024}, "sites": [["Nb", "4c", 0, 0, 0], ["Nb", "16l", 0.162, 0.662, 0.1521], ["Ge", "8h", 0.3649, 0.8649, 0], ["As", "4a", 0, 0, 0.25]], "relaxed_in": "r²SCAN", "starting_structure": "a calculated one from the Alexandria database"}, "values": {"sites": {"Nb1": {"Vzz_1e21_V_per_m2": 7.72, "asymmetry": 0.0, "isotope": "93Nb", "quadrupole_coupling_size_MHz": 59.7, "highest_NQR_line_MHz": 9.96}, "Nb2": {"Vzz_1e21_V_per_m2": 4.79, "asymmetry": 0.3, "isotope": "93Nb", "quadrupole_coupling_size_MHz": 37.0, "highest_NQR_line_MHz": 6.13}, "Ge": {"Vzz_1e21_V_per_m2": 7.72, "asymmetry": 0.53, "isotope": "73Ge", "quadrupole_coupling_size_MHz": 36.6, "highest_NQR_line_MHz": 5.96}, "As": {"Vzz_1e21_V_per_m2": 6.26, "asymmetry": 0.0, "Vzz_axis": "along c (towards a neighbouring Nb)", "isotope": "75As", "quadrupole_coupling_size_MHz": 47.1, "highest_NQR_line_MHz": 23.6}}}, "ground_state": {"method": "r²SCAN", "program": "dft", "energy_above_hull_meV_per_atom": 36, "magnetic_order": "none"}, "notes_on_the_results": {"notes": ["By Löwdin's projections, As's p orbital along the axis of Vzz holds 1.18 electrons, and the two across it 1.22 each on average. These counts move charge from anions to cations, so they compare only between sites with like neighbours, and to about 0.03 electron. In our tests an imbalance of under 0.2 electron followed the gradient poorly.", "At Nb1, Nb2 and Ge, a coarser mesh of k-points may change the gradient by up to a quarter, or by 0.04 × 10²¹ V/m² where it is small."]}, "run_times": {"this_property": ["r²SCAN single point with electric field gradients (16 atoms, 800 k-points): 22 s on 16 vCPUs (Intel Xeon).", "r²SCAN single point with electric field gradients (16 atoms, 392 k-points): 44 s on 4 vCPUs (Intel Xeon).", "r²SCAN single point (16 atoms, 392 k-points): 67 s on 4 vCPUs (Intel Xeon).", "Together these used 13 vCPU-minutes."]}}